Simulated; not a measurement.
{"formula": "YScIr", "space_group": "C2/m", "property": "optical response and colour of a metal", "method": {"name": "r²SCAN", "program": "dft", "known_error": "In our tests on 21 metals, its reflectance near 633 nm missed the measured one by 4 percentage points in the median, but by 19 to 28 in copper, TiN and AuAl₂, and in an earlier test by 38 in VN."}, "notes": ["The spectrum is that of independent particles, without local fields or spin–orbit coupling. The free electrons' damping isn't calculated, but taken as 0.1 eV. The transitions between bands are smeared by 0.1 eV, and their lifetimes, which would smooth peaks and dips, are left out.", "A reflectance is a flat surface's at normal incidence, and the colour is that of its mirror reflection in daylight. They and ε are means over polarisations. The film is free-standing and has that mean ε, and the sunlight is AM1.5G. The sphere is far smaller than the wavelength, and a value for a range is a mean over photon energy. The dip is the lowest clear local minimum from 390 to 750 nm, and its place is only rough.", "The lowest plasmon is taken as the first energy at which ε₁ rises through zero with an ε₂ under 2, or under 5 if that zero is sharp. The strongest peak of energy loss can lie far higher. Over 8 eV ε₁ often grazes zero, so the plasmon can be many eV wide, and another zero could have counted. Its energy hasn't been tested against measurement."], "caution": "The crystal's structure or ground state is in some doubt; see the notes after the results.", "structure": {"cell": {"a": 6.252, "b": 6.078, "c": 7.177, "beta": 95.13}, "sites": [["Y", "4i", 0.235, 0, 0.3674], ["Sc", "4g", 0, 0.2551, 0], ["Ir", "4i", 0.2129, 0, 0.7732]], "relaxed_in": "r²SCAN", "starting_structure": "a calculated one from the Alexandria database"}, "values": {"unscreened_plasma_energy_of_free_electrons_eV": 2.49, "least_unscreened_plasma_energy_over_polarisations_eV": 2.27, "polarisation_of_plasmon_and_onset": "in the direction in which the crystal conducts best", "lowest_plasmon_eV": 11.92, "interband_onset_eV": null, "reflectance_percent": {"450 nm": 40, "550 nm": 40, "633 nm": 57, "650 nm": 58}, "permittivity_at_633_nm": {"ε1": -5.5, "ε2": 17}, "dip_in_reflectance": {"wavelength_nm": 520, "reflectance_percent": 36}, "interband_ε2": {"0.5 eV": 64, "0.75 eV": 31, "1 eV": 19, "1.25 eV": 20, "1.5 eV": 26, "2 eV": 15, "3 eV": 13, "5 eV": 9.5}, "plasmonic_quality_−ε1/ε2_at_633_nm": 0.32, "colour_CIELAB": {"L*": 72, "a*": 13, "b*": 5, "C*": 14}, "sunlight_absorbed_by_an_opaque_piece_percent": 48, "daylight_through_a_10_nm_film_percent": 39, "width_of_hyperbolic_range_eV": 0.0, "absorption_of_a_small_sphere_in_water_um2_per_um3": {"400 to 700 nm": 17, "700 to 1350 nm": 5.5}, "mean_interband_ε2_from_800_to_2500_nm": 28}, "ground_state": {"method": "r²SCAN", "program": "dft", "energy_above_hull_meV_per_atom": 82, "magnetic_order": "none"}, "notes_on_the_results": {"notes": ["The free electrons' plasma energy is 2.49 eV (2.7 at 43° from c, 2.4 along b and 2.3 at 38° from a). The plasmon is given for light polarised in the direction in which the crystal conducts best. That polarisation's ε₁ first rises through zero at 1.07 eV, but with an ε₂ of 20 that is too damped to count as a plasmon. The lowest zero that is sharp, or has little loss, is the plasmon at 11.92 eV.", "Up to 8 eV, the mean ε₂ of the transitions between bands has local peaks of 26 at 1.6 eV and 15 at 4.3 eV. For light polarised in the direction in which the crystal conducts best, the ε₂ of the transitions between bands is already over 1 at 0.3 eV, the lowest energy that is looked at, so no onset is given. A clear window, in which it stays under 1 just above the plasmon, is looked for only where the plasmon lies under 5 eV.", "At 633 nm, by axis, ε is −10 + 22i nearly perpendicular to the ab plane, −3.5 + 14i along b and −2.4 + 14i at 7° from a. Depending on the polarisation, the reflectance runs from 52 to 65%, a contrast of 13 points.", "Between 0.5 and 5 eV, a small sphere of it in water absorbs with its most prominent peak at 2.20 eV, where its cross-section for each volume is 21 μm² per μm³ and ε is −5.9 + 10i for the polarisation that absorbs most. By 5 eV that cross-section has risen further, to 55. The sphere's plasmon needs ε₁ near −3.5 and a small ε₂.", "From 2.14 eV to 2.36 eV, ε₁ is negative for one polarisation and positive for another, and that is the widest of several such stretches. But to count as hyperbolic it has to be larger in size than ε₂ in both, and no such range is 0.05 eV wide. Within that stretch it comes nearest at 2.27 eV, where ε is −3.6 + 8.4i nearly perpendicular to the ab plane and 3.8 + 8.3i along b.", "The remaining notes are on the crystal's structure and ground state.", "The crystal lies 82 meV per atom above another structure of this formula, one built by analogy with a form of CeIrAl, in space group Pnma."]}, "run_times": {"this_property": ["r²SCAN single point with independent-particle optics (6 atoms, 486 k-points, 109 bands, k·p interpolation between the k-points): 2.6 min on 4 vCPUs (Intel Xeon)."]}}